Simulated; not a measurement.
{"formula": "Ac2ZnCoO6", "space_group": "Fm-3m", "property": "band gap", "method": {"name": "HSE06, without phonons or spin–orbit coupling, but for the values that name the coupling", "program": "dft", "known_error": "In our tests on 44 magnetic insulators of 3d metals, HSE06 missed the measured gap, mostly an edge of absorption, by 0.7 eV on average, and was usually too wide."}, "notes": ["Whether the gap is direct is judged in the zone of the magnetic cell, which is twice as large as the crystal's primitive cell and folds its bands.", "That is with the moments along c, and is only an estimate, since a magnet's band edges may be other states in the two methods.", "The remaining notes are on the crystal's structure and ground state.", "r²SCAN+U can choose the wrong magnetic order, or give one to a crystal that really has none."], "values": {"band_gap_eV": 1.99, "gap_type": "indirect", "least_direct_gap_eV": 2.47, "band_gap_with_spin_orbit_eV": 1.97, "sizes_of_the_largest_moments_within_atomic_spheres_μB": {"Co": 1.05}}, "structure": {"cell": {"a": 7.844}, "sites": [["Zn", "4a", 0, 0, 0], ["Co", "4b", 0.5, 0.5, 0.5], ["Ac", "8c", 0.25, 0.25, 0.25], ["O", "24e", 0.2594, 0, 0]], "relaxed_in": "r²SCAN+U (U = 2.3 eV on Co)", "starting_structure": "a calculated one from the Alexandria database"}, "ground_state": {"method": "r²SCAN+U", "program": "dft", "energy_above_hull_meV_per_atom": 0, "band_gap_eV": 1.08, "band_gap_with_spin_orbit_eV": 1.05, "magnetic_order": "antiferromagnetic"}, "notes_on_the_results": {"notes": ["The gap with spin–orbit coupling is HSE06's, less the 0.02 eV that the coupling takes from the gap in r²SCAN+U on this structure."]}, "run_times": {"this_property": ["HSE06 single point with band energies (20 atoms, 36 k-points, bands at 7 k-points, spin-polarised): 2.2 min on 32 vCPUs (Intel Xeon)."]}}